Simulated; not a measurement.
{"material": "amorphous Ta₀.₆Hf₀.₄O₂.₃ on Si", "family": "amorphous insulators on silicon, germanium and other cubic channels", "design": {"channel": "Si", "host": "Ta", "guest": "Hf", "share": 0.4, "nitrogen": 0}, "what": "one cell of amorphous Ta₀.₆Hf₀.₄O₂.₃", "formula": "Hf12Ta18O69", "method": "Quenched from the melt with the learned potential PET-MAD, which also gave the vibrations, and relaxed with its cell in r²SCAN (our DFT code). The gap with vibrations is from one snapshot, so its difference from the gap at rest is noisy. A gap is at Γ. It passes over one filled level for every 20 anions, and up to as many empty ones that are spread over fewer than ten atoms. The optical permittivity is from r²SCAN in VASP.", "check_against_measurements": {"summary": "This method failed its check, against internal photoemission from one group on 12 channels and photoemission from seven groups on silicon. Between channels, a change in the insulator's conduction edge over the channel's valence edge was 0.68 eV off (root mean square), where 0.5 was allowed and predicting no change gives 0.70. A change of insulator was 0.69 eV off for electrons, against 0.64, and 0.87 for holes, against 0.92. Without silica, both were about twice as far off as predicting no change. Against internal photoemission, the conduction edges of insulators other than silica lay 0.5 eV too low on silicon, on average, and 0.5 eV too high on germanium. Barriers for holes were 0.7 eV too high on average, and Al₂O₃'s and HfO₂'s on silicon 0.9 to 2.3 eV too high. Nine of the alloy channels weren't compared, SiGe among them. The channel's gap, which the barrier for electrons subtracts, is unchecked, as are the density, the permittivity and the bonds.", "properties": {}}, "caveats": ["By our own rule, a cell is partly crystallised if its cations' strongest Bragg peak is over half a perfect crystal's. Glassy ones have 0.15 to 0.4 of it, and some lie between.", "The hybrid's gaps of these glasses can miss those of real films by about 2 eV either way. Silica's is 9.9 eV against a measured 8.9 (Afanas'ev and Stesmans, 2000)."], "quench_ps": 14.1, "partly_crystallised": false, "density_g_cm3": 7.136, "optical_permittivity_zz": 3.797, "gap_ev": {"r2scan": 4.016, "hse06": 5.103, "dielectric_dependent_pbe0": 5.999, "dielectric_dependent_pbe0_with_vibrations": 5.753}, "cations": {"Hf": {"anions_around": 6.0, "median_bond_angstrom": 2.083}, "Ta": {"anions_around": 5.611, "median_bond_angstrom": 1.963}}, "largest_force_left_ev_angstrom": 0.044, "structure_from_learned_potential": {"lattice_angstrom": [[11.512, 0.0, 0.0], [0.0, 11.512, 0.0], [0.0, 0.0, 11.512]], "sites_fractional": [["Hf", 0.1032, 0.3608, 0.6484], ["Hf", 0.0081, 0.9977, 0.2142], ["Hf", 0.0825, 0.6537, 0.6411], ["Ta", 0.4573, 0.8714, 0.7294], ["Ta", 0.2407, 0.0905, 0.0961], ["O", 0.7602, 0.27, 0.5679], ["O", 0.2929, 0.1389, 0.4268], ["Ta", 0.606, 0.9133, 0.3848], ["O", 0.7469, 0.9906, 0.9163], ["O", 0.0568, 0.496, 0.5309], ["O", 0.8773, 0.9215, 0.1225], ["O", 0.4817, 0.4971, 0.1707], ["O", 0.5446, 0.056, 0.4424], ["Hf", 0.6833, 0.251, 0.2001], ["O", 0.8511, 0.128, 0.7714], ["O", 0.6193, 0.8765, 0.7526], ["O", 0.7186, 0.6241, 0.1793], ["O", 0.6527, 0.8077, 0.0268], ["O", 0.2917, 0.7873, 0.3567], ["O", 0.3778, 0.9133, 0.574], ["O", 0.9089, 0.0584, 0.5119], ["O", 0.3526, 0.3563, 0.369], ["Hf", 0.5077, 0.4365, 0.3309], ["O", 0.2306, 0.1013, 0.6746], ["Ta", 0.6121, 0.1915, 0.5228], ["O", 0.3979, 0.3243, 0.9], ["Ta", 0.2237, 0.258, 0.3246], ["Ta", 0.272, 0.4351, 0.8677], ["O", 0.9598, 0.8815, 0.3586], ["O", 0.5905, 0.542, 0.9592], ["O", 0.6578, 0.089, 0.6484], ["O", 0.1582, 0.4204, 0.2481], ["O", 0.3363, 0.9802, 0.1603], ["O", 0.1441, 0.5125, 0.7445], ["O", 0.2875, 0.4415, 0.0438], ["Ta", 0.8129, 0.5058, 0.2358], ["Ta", 0.8953, 0.9014, 0.511], ["O", 0.8532, 0.8987, 0.6807], ["O", 0.4617, 0.7266, 0.6449], ["O", 0.2977, 0.1185, 0.9463], ["Ta", 0.843, 0.2742, 0.7138], ["O", 0.3684, 0.8141, 0.8482], ["O", 0.6923, 0.1002, 0.1223], ["O", 0.2159, 0.7019, 0.5356], ["Ta", 0.2642, 0.0262, 0.5395], ["Ta", 0.3989, 0.3838, 0.5717], ["Ta", 0.1209, 0.7874, 0.3938], ["O", 0.0835, 0.2963, 0.4052], ["Ta", 0.7425, 0.9891, 0.754], ["O", 0.9421, 0.6242, 0.744], ["O", 0.7378, 0.8749, 0.471], ["Hf", 0.7018, 0.4164, 0.9583], ["O", 0.8875, 0.5738, 0.3645], ["O", 0.4322, 0.5364, 0.4723], ["O", 0.9714, 0.2629, 0.5934], ["O", 0.8486, 0.5167, 0.9482], ["O", 0.1514, 0.1236, 0.2521], ["Ta", 0.2205, 0.7373, 0.8953], ["Ta", 0.138, 0.5158, 0.1038], ["O", 0.786, 0.3736, 0.1176], ["O", 0.3023, 0.2421, 0.1602], ["O", 0.3773, 0.4531, 0.7126], ["O", 0.8992, 0.3693, 0.3316], ["O", 0.9613, 0.378, 0.7771], ["O", 0.6809, 0.4291, 0.3066], ["Hf", 0.4336, 0.3472, 0.0859], ["O", 0.1299, 0.8646, 0.2438], ["Ta", 0.728, 0.9458, 0.0761], ["O", 0.2069, 0.299, 0.783], ["O", 0.9806, 0.5187, 0.1692], ["O", 0.1414, 0.7697, 0.7592], ["O", 0.7251, 0.3455, 0.802], ["O", 0.2475, 0.336, 0.5581], ["O", 0.0908, 0.0388, 0.0636], ["O", 0.4569, 0.2334, 0.6341], ["O", 0.2153, 0.838, 0.0178], ["O", 0.4456, 0.7408, 0.1453], ["O", 0.3066, 0.5969, 0.8875], ["Ta", 0.0315, 0.4758, 0.3637], ["Hf", 0.8946, 0.2168, 0.4249], ["Hf", 0.3488, 0.1758, 0.7912], ["O", 0.6495, 0.9117, 0.2347], ["O", 0.5177, 0.2808, 0.2387], ["O", 0.9165, 0.125, 0.2832], ["O", 0.0968, 0.634, 0.3481], ["O", 0.9987, 0.766, 0.5343], ["O", 0.1068, 0.4298, 0.9517], ["O", 0.44, 0.0324, 0.767], ["Hf", 0.5797, 0.6623, 0.0824], ["Hf", 0.2939, 0.8071, 0.1744], ["O", 0.08, 0.6398, 0.9586], ["Hf", 0.3865, 0.7061, 0.4955], ["O", 0.5953, 0.299, 0.0348], ["Ta", 0.9841, 0.5301, 0.8677], ["O", 0.5527, 0.3448, 0.4863], ["O", 0.1397, 0.9399, 0.4918], ["O", 0.2182, 0.6438, 0.1454], ["O", 0.5175, 0.7845, 0.4028], ["O", 0.7111, 0.1933, 0.378]]}, "structure_after_r2scan": {"lattice_angstrom": [[11.672, 0.028, 0.055], [0.028, 11.239, -0.144], [0.055, -0.144, 11.538]], "sites_fractional": [["Hf", 0.1105, 0.3591, 0.6315], ["Hf", 0.0049, 0.9924, 0.2141], ["Hf", 0.0895, 0.6607, 0.6475], ["Ta", 0.4539, 0.8656, 0.7323], ["Ta", 0.2312, 0.07, 0.0854], ["O", 0.7526, 0.2708, 0.5739], ["O", 0.306, 0.1524, 0.4149], ["Ta", 0.6029, 0.9103, 0.3829], ["O", 0.7633, 0.9774, 0.9176], ["O", 0.0551, 0.5036, 0.5363], ["O", 0.8784, 0.904, 0.1286], ["O", 0.4946, 0.5002, 0.1727], ["O", 0.5331, 0.0499, 0.4559], ["Hf", 0.6786, 0.2501, 0.1959], ["O", 0.8558, 0.1196, 0.7636], ["O", 0.6118, 0.8781, 0.7657], ["O", 0.7187, 0.6219, 0.1884], ["O", 0.6545, 0.8005, 0.03], ["O", 0.2922, 0.7855, 0.3549], ["O", 0.3772, 0.9006, 0.5701], ["O", 0.8961, 0.0514, 0.517], ["O", 0.3455, 0.3755, 0.3151], ["Hf", 0.5071, 0.4347, 0.3332], ["O", 0.2344, 0.118, 0.6534], ["Ta", 0.605, 0.1869, 0.5346], ["O", 0.3904, 0.3162, 0.9094], ["Ta", 0.2274, 0.2592, 0.3105], ["Ta", 0.2725, 0.4397, 0.8736], ["O", 0.9627, 0.8738, 0.3622], ["O", 0.5989, 0.5429, 0.9561], ["O", 0.6572, 0.083, 0.654], ["O", 0.1409, 0.4129, 0.2369], ["O", 0.3376, 0.9845, 0.1722], ["O", 0.148, 0.5148, 0.7421], ["O", 0.2853, 0.4458, 0.0504], ["Ta", 0.8138, 0.5032, 0.241], ["Ta", 0.8863, 0.8917, 0.5099], ["O", 0.8418, 0.8806, 0.6771], ["O", 0.4641, 0.7182, 0.646], ["O", 0.2821, 0.1012, 0.9341], ["Ta", 0.85, 0.2699, 0.7102], ["O", 0.3613, 0.8186, 0.8504], ["O", 0.6996, 0.0977, 0.1153], ["O", 0.2177, 0.7026, 0.5349], ["Ta", 0.2829, 0.0333, 0.5261], ["Ta", 0.4182, 0.4038, 0.5973], ["Ta", 0.1223, 0.7905, 0.3959], ["O", 0.1136, 0.3177, 0.4224], ["Ta", 0.7429, 0.9809, 0.7579], ["O", 0.9455, 0.6299, 0.742], ["O", 0.7331, 0.8634, 0.4627], ["Hf", 0.7062, 0.4126, 0.9607], ["O", 0.8855, 0.5687, 0.3739], ["O", 0.4365, 0.5364, 0.479], ["O", 0.9689, 0.264, 0.5806], ["O", 0.852, 0.5132, 0.9427], ["O", 0.1465, 0.1223, 0.2479], ["Ta", 0.2101, 0.7502, 0.9078], ["Ta", 0.1295, 0.5192, 0.1039], ["O", 0.7881, 0.3703, 0.1175], ["O", 0.2964, 0.2274, 0.1412], ["O", 0.3923, 0.4681, 0.7422], ["O", 0.9096, 0.3582, 0.3358], ["O", 0.9712, 0.3756, 0.7676], ["O", 0.6832, 0.4194, 0.3084], ["Hf", 0.427, 0.3442, 0.0937], ["O", 0.1306, 0.8654, 0.2456], ["Ta", 0.7348, 0.9367, 0.077], ["O", 0.2113, 0.3059, 0.7767], ["O", 0.9729, 0.5247, 0.1678], ["O", 0.1439, 0.7816, 0.7673], ["O", 0.7349, 0.3384, 0.8058], ["O", 0.2741, 0.3651, 0.5614], ["O", 0.0741, 0.0411, 0.0626], ["O", 0.4692, 0.2439, 0.6497], ["O", 0.2189, 0.8687, 0.0242], ["O", 0.4407, 0.7394, 0.1305], ["O", 0.2939, 0.6069, 0.8996], ["Ta", 0.0327, 0.4735, 0.3688], ["Hf", 0.8723, 0.2099, 0.4278], ["Hf", 0.341, 0.1755, 0.7932], ["O", 0.6465, 0.9179, 0.2342], ["O", 0.5161, 0.2731, 0.2397], ["O", 0.9086, 0.1156, 0.2892], ["O", 0.0971, 0.6321, 0.3469], ["O", 0.0096, 0.7762, 0.5401], ["O", 0.1079, 0.436, 0.9512], ["O", 0.4306, 0.033, 0.7489], ["Hf", 0.5799, 0.654, 0.0886], ["Hf", 0.2981, 0.811, 0.1794], ["O", 0.0701, 0.6524, 0.955], ["Hf", 0.386, 0.7135, 0.4962], ["O", 0.5921, 0.3011, 0.0385], ["Ta", 0.9848, 0.5321, 0.8617], ["O", 0.5438, 0.3397, 0.4835], ["O", 0.1568, 0.9527, 0.4798], ["O", 0.2068, 0.6563, 0.134], ["O", 0.5152, 0.7777, 0.3917], ["O", 0.7012, 0.1819, 0.3839]]}, "run_times": ["r²SCAN and HSE06 on the channel's crystal in our DFT code (8 atoms): 26 s on 16 vCPUs (Intel Xeon).", "melt, quench and vibrations of the glass with PET-MAD, 6 runs (99 atoms): 2,014 to 2,420 s each on 4 vCPUs (AMD EPYC).", "r²SCAN relaxation of the glass in our DFT code, 6 runs (99 atoms): 110 to 450 s each on 16 vCPUs (AMD EPYC, Intel Xeon).", "levels of the glass in our DFT code, once with HSE06 and twice with dielectric-dependent PBE0, 6 runs (99 atoms): 310 to 580 s each on 16 vCPUs (AMD EPYC, Intel Xeon).", "melt and quench of the insulator on the channel with PET-MAD, 10 runs (213 atoms): 583 to 1,486 s each on 16 vCPUs (AMD EPYC, Intel Xeon).", "r²SCAN relaxation of the stack in our DFT code, 10 runs (213 atoms): 142 to 444 s each on 16 vCPUs (AMD EPYC, Intel Xeon)."]}